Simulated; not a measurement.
{"formula": "IrOCl3", "space_group": "P4_2/mnm", "property": "Mössbauer parameters", "of": {"nucleus": "193Ir"}, "method": {"name": "r²SCAN+rVV10", "program": "our DFT code", "known_error": "In our tests its isomer shifts missed 7 measured ones by 0.12 mm/s on average, of a range of 2.5, but none was in an alloy."}, "notes": ["The parameters are for atoms at rest. They are calculated with harder PAW data than usual. Velocities are for the γ ray of 73 keV. The splitting has the sign of eQVzz, for the ground level's tabulated quadrupole moment Q of +751 mb (Stone, IAEA, INDC(NDS)-0833, 2021).", "The hyperfine field rests on the calculated magnetic order, leaves out its orbital and dipolar parts, which can be as large, and isn't given as a value. It has hardly been tested at this nucleus, and may be several times off.", "The isomer shift is against Ir metal, from the density at the nucleus by a straight line that is fitted to the measured shifts of 7 sites. So few sites make the known error itself unsure, and five of them are complex ions, which we calculated in salts of our own choice. We have compared this nucleus's splitting with measurement in only one oxide, where they agreed.", "Spin–orbit coupling is left out, which can move the gradients at and beside Ir. In our tests it moved some heavy elements' by next to nothing, and Bi's in Bi₂Se₃ by over half.", "The gradients are those of the magnetic state, whose order, uneven filling of the orbitals or slight distortion can give a site a gradient or an asymmetry that the structure's symmetry forbids.", "In our repeats, our DFT code's and VASP's largest splittings of this nucleus differed by over a quarter in 8 of 34 crystals.", "The remaining notes are on the crystal's structure and ground state.", "Without a U, r²SCAN+rVV10 can turn an insulating oxide or halide with moments into a metal.", "r²SCAN+rVV10 can give a metal moments that are too large, or that the real one lacks, and can choose the wrong order."], "caution": "The crystal's structure or ground state is in some doubt; see the notes after the results.", "values": {"sites": {"Ir": {"isomer_shift_mm_per_s": -0.06, "contact_hyperfine_field_T": null}}}, "structure": {"cell": {"a": 10.489, "c": 3.657}, "sites": [["Ir", "4f", 0.1205, 0.1205, 0], ["O", "4g", 0.3831, 0.6169, 0], ["Cl", "4g", 0.1096, 0.8904, 0], ["Cl", "8i", 0.1155, 0.3386, 0]], "relaxed_in": "r²SCAN+rVV10", "starting_structure": "a guess, made by putting other elements into another crystal's structure, and relaxing or resizing it with learned potentials"}, "ground_state": {"method": "r²SCAN+rVV10", "program": "our DFT code", "energy_above_hull_meV_per_atom": 19, "magnetic_order": "antiferromagnetic", "kind_of_order_is_decided_in_this_method": false}, "notes_on_the_results": {"notes": ["At Ir, a coarser mesh of k-points changes the quadrupole splitting by 0.36 mm/s.", "At Ir the calculation gives a contact hyperfine field of size 22.2 T.", "By Löwdin's projections, Ir's d orbitals hold 7.06 electrons, and dxy + dx²−y² − (dxz + dyz)/2 − dz² is +0.62, with z along the axis of Vzz. These counts move charge from anions to cations, so they compare only between sites with like neighbours, and to about 0.03 electron. A positive imbalance makes Vzz more positive, but uneven p orbitals, which aren't counted, often outweigh it.", "The remaining notes are on the crystal's structure and ground state.", "Learned potentials relaxed some other structures of this formula and put them higher, and DFT didn't calculate them, so one may still be lower.", "The magnetic order is undecided, since the lowest states are too close to rank with confidence.", "Spin–orbit coupling takes the ground state's density of states at the Fermi level from 0.49 to 0.80 per eV per atom. So large a change may come from a sharp peak, and is then unreliable.", "Spin–orbit coupling takes the ground state's largest spin moment from 0.27 to 0.04 μB."]}, "run_times": {"this_property": ["Our DFT code, r²SCAN+rVV10 single point with electric field gradients, 2 runs (40 atoms, spin-polarised, 800 eV cutoff): 5.2 min (72 k-points) and 6.4 min (175 k-points) on 16 vCPUs (AMD EPYC).", "Our DFT code, r²SCAN+rVV10 single point (40 atoms, 128 k-points, spin-polarised): 7.0 min on 16 vCPUs (Intel Xeon).", "Together these used 5.0 vCPU-hours."]}}